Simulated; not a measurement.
{"formula": "Ta5Nb2W5", "space_group": "C2/m", "property": "electric field gradients and quadrupole couplings", "method": {"name": "r²SCAN", "program": "dft", "known_error": "In our tests on 74 crystals, 83 quadrupole couplings of various elements lay typically 10% from the measured ones, and within 25% four times in five, though small ones can be far off."}, "notes": ["Spin–orbit coupling is left out, which can move the gradients at and beside Ta and W. In our tests it moved some heavy elements' by next to nothing, and Bi's in Bi₂Se₃ by over half."], "caution": "Some of these results are doubtful; see the notes after them.", "values": {"sites": null}, "structure": {"cell": {"a": 9.705, "b": 4.572, "c": 9.742, "beta": 109.64}, "sites": [["Ta", "2a", 0, 0, 0], ["Ta", "4i", 0.1647, 0, 0.5028], ["Ta", "4i", 0.2517, 0, 0.2501], ["Nb", "4i", 0.0815, 0, 0.7534], ["W", "2d", 0, 0.5, 0.5], ["W", "4i", 0.3319, 0, 0.9969], ["W", "4i", 0.4193, 0, 0.7525]], "relaxed_in": "r²SCAN", "starting_structure": "a calculated one from the Alexandria database"}, "ground_state": {"method": "r²SCAN", "program": "dft", "energy_above_hull_meV_per_atom": 30, "magnetic_order": "none"}, "notes_on_the_results": {"notes": ["The gradients are for atoms at rest. Vzz is the tensor's principal value of largest size, in 10²¹ V/m², and η its asymmetry. C_Q is the size of eQVzz/h, for ⁹³Nb, which has spin 9/2 and Q = −320 mb (Stone, IAEA, INDC(NDS)-0833, 2021). A site's number counts its element's sites in the structure's order. None is given as a value, since a gradient at Nb didn't settle.", "The gradient at Nb didn't settle, since its Vzz of about −0.28 changes by 0.34 on a coarser mesh of k-points.", "Vzz at other sites: Ta1 −8.59 (with η = 0.99, so of unsure sign), Ta2 +2.54, Ta3 +3.81, W1 −2.09, W2 +2.23 (with η = 0.83, so of unsure sign), W3 +3.58. Vzz at Ta2 is unsure, since it changes much with the k-points.", "At another element's site that isn't called unsure, a coarser mesh of k-points may change the gradient by up to a quarter, or by 0.04 × 10²¹ V/m² where it is small."]}, "run_times": {"this_property": ["r²SCAN single point with electric field gradients, 2 runs (12 atoms): 11 s (540 k-points) and 21 s (960 k-points) on 16 vCPUs (AMD EPYC)."]}}